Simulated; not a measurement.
{"material": "amorphous SiO₂/largely crystalline HfO₂ with an oxide layer of 50% Be and 50% Y", "family": "dipole layers between amorphous silica and largely crystalline hafnia", "design": {"dopant": "Be", "codopant": "Y", "share": 50}, "added_cations_1e14_per_cm2": {"Be": 3.63, "Y": 3.63}, "method": "Learned potentials made this structure. NEP89 quenched the two films, and PET-MAD relaxed them, and then, with every mass set to 25 u, melted the middle of the stack at 5000 K, held it at 3200 K for 4.5 ps, cooled it to 1400 K in 9 ps and then to 100 K, and relaxed it. r²SCAN at 500 eV (PAW, Γ point, dipole correction) then relaxed it for up to 12 steps, towards 0.12 eV/Å. Atoms tagged 0 stayed where the potentials put them, and those tagged 2 moved as one body. The undoped stacks' and crystalline oxides' values were calculated beforehand in the DFT code, with the same PAW files. A threshold shift is the vacuum step of a blank, which is the same stack with a layer of HfO₂, less this stack's.", "check_against_measurements": "This method missed its check: for six elements, differences between mean shifts were 0.32 V off, where 0.25 was allowed and predicting no change gives 0.44. That supports a large change's direction, and not its size. The other quantities are unchecked. No measured shift was compared for Be. Measured with Y alone, in other stacks: −0.14 V for 0.1 nm of its oxide, and −0.22 V for 0.7 nm (Zheng et al., IEEE Transactions on Electron Devices, 2022).", "limits": "There is no silicon channel, gate metal or fixed charge, and the layer was put at the interface by hand. The potentials have no explicit long-range electrostatics. PET-MAD's energies favour large dipoles more than r²SCAN's do, so it probably exaggerates differences between layers. The slab's free faces can set its gap. The melt's height is fixed by an assumed volume for each oxide, which the added thickness mostly repeats.", "note": "This is one small glass. Its step scatters from glass to glass by 0.6 to 1.2 V, depending on the layer, so only the mean of many is a prediction. A state's shares are as the DFT code divides it among the atoms, and another division would give other shares.", "zero_of_the_shifts": "The blank only adds HfO₂ to HfO₂, which should shift nothing, yet its vacuum step lies 0.26 ± 0.05 V from that of the stack with no layer, for an unknown cause. So the zero of these shifts is unsure by about that much, and those from the blank were mostly more negative than the measured ones. This layer's mean shift is negative from the blank and positive from the stack with no layer, so the calculation doesn't show which way it moves a threshold.", "threshold_shift_of_all_cells_V": {"mean": -0.148, "standard_error": 0.07, "cells": 128, "mean_from_the_stack_with_no_layer": 0.117}, "r2SCAN": {"vacuum_step_hafnia_less_silica_eV": -1.502, "slab_gap_eV": 4.189, "highest_filled_state_shares": {"O": 0.95, "Si": 0.0, "Hf": 0.05, "Y": 0.0, "Be": 0.0}, "lowest_empty_state_shares": {"O": 0.53, "Si": 0.0, "Hf": 0.45, "Y": 0.01, "Be": 0.01}, "threshold_shift_V": -0.173, "largest_force_left_eV_per_angstrom": 0.069, "dopants": {"Be": {"effective_coordination_number": 3.14, "oxygen_bond_angstrom": 1.558, "share_of_its_oxygens_on_Si": 0.4, "share_of_its_oxygens_on_Hf": 0.5}, "Y": {"effective_coordination_number": 5.78, "oxygen_bond_angstrom": 2.293, "share_of_its_oxygens_on_Si": 0.63, "share_of_its_oxygens_on_Hf": 0.53}}, "Si_O_Si_bridges": 41, "oxygens_on_one_Si": 15, "O_O_bonds": 0}, "structure_from_the_learned_potentials": {"cell_angstrom": [10.5, 10.5, 29.0], "elements": "O O O Si O O O Si Si Si O O O O Si O O O O O O O O O O Si Si O O O Si Si O Si O O Si O O O Si Si Si O Si O O Si O O O O O O O O Si O Si O O Si Si O Si O Si Si O Si O O O Hf O O Hf O O Hf O O O Hf O O Hf Hf Hf O O Hf Hf O O O Hf Hf O O O O O O O Hf O Hf Hf Hf O O O O O O O Hf O O Hf O O Hf O Hf O O O Hf Hf O Hf O O O O O O O O Hf Hf O O Y Be O O O Be Y Be Y O O O Be O Y O O", "tags": "100111011010110110000010100110101110001000001010011100100010110000110111221221111112122221112211212222122111121212221111221121111111212112222121111111111111111111", "positions_angstrom": [[3.878, 6.579, 13.093], [8.244, 7.063, 5.41], [1.873, 1.411, 7.23], [2.113, 3.63, 11.654], [1.874, 5.036, 12.494], [2.291, 6.177, 10.428], [1.326, 9.439, 7.499], [6.726, 4.678, 10.994], [10.092, 2.785, 9.872], [7.905, 9.722, 8.706], [4.706, 2.464, 14.663], [9.821, 8.393, 6.689], [5.9, 5.819, 11.773], [10.144, 2.856, 13.626], [4.308, 3.884, 6.619], [2.227, 0.082, 12.293], [5.852, 3.491, 10.254], [9.495, 9.501, 9.036], [7.973, 9.884, 5.495], [5.726, 4.216, 5.896], [7.394, 2.097, 5.763], [3.8, 10.243, 7.724], [2.266, 8.929, 18.567], [7.485, 3.846, 7.812], [7.367, 5.587, 9.776], [7.238, 3.66, 6.199], [0.405, 1.994, 6.979], [1.024, 3.094, 10.601], [6.1, 4.788, 14.38], [1.698, 5.361, 7.966], [2.503, 6.693, 12.034], [2.68, 9.256, 8.346], [3.504, 3.736, 10.861], [2.961, 9.685, 11.197], [9.255, 1.877, 10.903], [7.784, 0.582, 7.825], [1.443, 4.853, 6.435], [3.001, 4.612, 5.924], [3.152, 4.542, 15.602], [8.394, 4.509, 5.421], [8.338, 4.94, 8.67], [3.43, 1.327, 7.619], [1.965, 6.646, 8.905], [0.536, 7.417, 8.962], [5.43, 7.028, 12.71], [4.382, 4.26, 8.223], [9.449, 4.237, 9.613], [0.031, 8.687, 8.091], [7.431, 8.528, 7.667], [2.26, 9.858, 9.776], [3.142, 8.151, 11.476], [4.996, 6.01, 19.582], [0.649, 3.451, 6.342], [0.347, 5.81, 5.632], [6.978, 9.813, 10.036], [4.195, 2.248, 6.532], [9.213, 5.822, 5.947], [9.158, 5.789, 7.574], [6.052, 3.319, 14.894], [9.852, 1.128, 6.099], [1.366, 7.374, 13.039], [9.098, 9.413, 14.043], [8.248, 0.815, 6.271], [3.086, 7.684, 8.286], [8.273, 8.459, 6.252], [10.147, 2.132, 8.374], [1.06, 7.726, 14.568], [4.394, 3.347, 9.568], [3.798, 1.894, 9.091], [6.089, 9.925, 11.391], [0.317, 6.428, 15.248], [7.646, 3.86, 12.032], [9.171, 1.001, 21.314], [5.248, 9.838, 22.014], [7.454, 3.214, 18.61], [3.974, 2.695, 23.212], [5.447, 6.158, 21.702], [10.142, 9.776, 19.162], [7.262, 6.923, 20.64], [0.593, 2.144, 17.531], [3.027, 0.218, 14.776], [9.51, 7.917, 20.898], [5.024, 9.342, 19.821], [2.867, 7.721, 22.958], [2.17, 6.423, 20.171], [1.079, 4.371, 21.519], [5.341, 2.625, 21.672], [7.801, 0.958, 22.85], [0.409, 6.368, 21.502], [6.511, 0.634, 12.402], [7.445, 2.459, 14.717], [7.929, 2.369, 16.799], [2.627, 4.374, 22.821], [3.428, 9.676, 23.407], [8.957, 3.817, 21.076], [1.641, 2.391, 15.743], [0.008, 2.569, 21.779], [2.945, 9.843, 16.529], [6.046, 8.107, 22.504], [6.896, 5.946, 23.199], [3.833, 4.278, 21.176], [6.361, 4.344, 21.295], [2.329, 2.629, 12.945], [8.761, 9.48, 22.812], [1.172, 8.316, 22.049], [3.613, 7.692, 19.252], [0.049, 2.549, 19.47], [5.655, 9.989, 18.13], [2.979, 4.778, 19.286], [8.022, 7.58, 22.373], [7.193, 0.65, 17.485], [9.17, 2.628, 23.331], [4.544, 8.629, 17.159], [1.496, 2.704, 23.384], [1.597, 6.13, 23.263], [1.151, 0.712, 21.843], [5.986, 3.316, 16.556], [9.228, 4.124, 19.123], [2.37, 8.075, 15.481], [7.4, 8.826, 18.393], [10.258, 9.808, 21.25], [3.9, 7.748, 21.3], [1.29, 0.224, 17.329], [6.087, 4.846, 18.233], [6.184, 0.015, 23.59], [3.664, 2.888, 16.649], [9.55, 7.801, 17.258], [4.481, 3.593, 18.468], [4.196, 0.812, 17.31], [8.631, 7.29, 19.117], [8.477, 2.173, 12.705], [0.175, 9.128, 14.612], [7.933, 4.272, 22.697], [3.227, 6.193, 17.839], [6.464, 0.897, 21.285], [5.887, 5.993, 16.661], [2.116, 3.402, 18.04], [6.694, 2.711, 23.18], [9.326, 6.004, 22.709], [3.85, 0.899, 21.336], [4.052, 5.986, 23.221], [8.807, 9.744, 17.242], [2.726, 1.095, 22.982], [9.647, 3.576, 17.111], [5.839, 8.437, 12.004], [0.975, 0.989, 13.905], [9.452, 6.8, 16.031], [8.18, 6.44, 15.287], [8.545, 8.193, 13.206], [10.122, 5.863, 19.596], [6.698, 5.938, 15.279], [4.014, 6.523, 15.749], [7.698, 7.437, 14.212], [4.118, 1.154, 13.075], [9.517, 1.081, 16.633], [7.957, 5.631, 18.324], [6.114, 7.221, 14.202], [1.014, 9.725, 18.485], [4.485, 10.382, 11.136], [1.162, 4.27, 14.541], [9.343, 0.34, 13.356], [8.189, 9.46, 15.391]]}, "structure_after_r2SCAN": {"cell_angstrom": [10.5, 10.5, 29.0], "elements": "O O O Si O O O Si Si Si O O O O Si O O O O O O O O O O Si Si O O O Si Si O Si O O Si O O O Si Si Si O Si O O Si O O O O O O O O Si O Si O O Si Si O Si O Si Si O Si O O O Hf O O Hf O O Hf O O O Hf O O Hf Hf Hf O O Hf Hf O O O Hf Hf O O O O O O O Hf O Hf Hf Hf O O O O O O O Hf O O Hf O O Hf O Hf O O O Hf Hf O Hf O O O O O O O O Hf Hf O O Y Be O O O Be Y Be Y O O O Be O Y O O", "tags": "100111011010110110000010100110101110001000001010011100100010110000110111221221111112122221112211212222122111121212221111221121111111212112222121111111111111111111", "positions_angstrom": [[3.857, 6.562, 13.063], [8.244, 7.063, 5.41], [1.873, 1.411, 7.23], [2.122, 3.613, 11.621], [1.882, 5.007, 12.475], [2.292, 6.12, 10.4], [1.326, 9.439, 7.499], [6.722, 4.668, 10.964], [10.099, 2.795, 9.852], [7.905, 9.722, 8.706], [4.713, 2.407, 14.569], [9.821, 8.393, 6.689], [5.844, 5.794, 11.711], [10.12, 2.791, 13.567], [4.308, 3.884, 6.619], [2.225, 0.002, 12.273], [5.876, 3.466, 10.217], [9.495, 9.501, 9.036], [7.973, 9.884, 5.495], [5.726, 4.216, 5.896], [7.394, 2.097, 5.763], [3.8, 10.243, 7.724], [2.242, 8.84, 18.429], [7.485, 3.846, 7.812], [7.365, 5.596, 9.767], [7.238, 3.66, 6.199], [0.405, 1.994, 6.979], [1.044, 3.105, 10.55], [6.06, 4.75, 14.288], [1.698, 5.361, 7.966], [2.499, 6.655, 11.982], [2.68, 9.256, 8.346], [3.536, 3.713, 10.869], [2.958, 9.631, 11.164], [9.267, 1.862, 10.857], [7.784, 0.582, 7.825], [1.443, 4.853, 6.435], [3.001, 4.612, 5.924], [3.138, 4.445, 15.491], [8.394, 4.509, 5.421], [8.338, 4.94, 8.67], [3.43, 1.327, 7.619], [1.965, 6.646, 8.905], [0.536, 7.417, 8.962], [5.409, 7.006, 12.656], [4.382, 4.26, 8.223], [9.449, 4.245, 9.615], [0.031, 8.687, 8.091], [7.431, 8.528, 7.667], [2.231, 9.852, 9.767], [3.173, 8.095, 11.399], [4.958, 5.9, 19.416], [0.649, 3.451, 6.342], [0.347, 5.81, 5.632], [6.975, 9.796, 10.023], [4.195, 2.248, 6.532], [9.213, 5.822, 5.947], [9.158, 5.789, 7.574], [6.046, 3.278, 14.789], [9.852, 1.128, 6.099], [1.325, 7.369, 12.9], [9.076, 9.335, 13.902], [8.248, 0.815, 6.271], [3.086, 7.684, 8.286], [8.273, 8.459, 6.252], [10.147, 2.132, 8.374], [1.046, 7.679, 14.442], [4.408, 3.338, 9.559], [3.798, 1.894, 9.091], [6.071, 9.905, 11.36], [0.319, 6.37, 15.114], [7.64, 3.851, 12.003], [9.148, 0.892, 21.14], [5.225, 9.729, 21.841], [7.459, 3.087, 18.474], [3.951, 2.586, 23.039], [5.424, 6.049, 21.528], [10.126, 9.702, 18.988], [7.243, 6.796, 20.466], [0.577, 2.025, 17.396], [3.038, 0.207, 14.702], [9.483, 7.816, 20.72], [5.016, 9.238, 19.665], [2.844, 7.612, 22.785], [2.152, 6.32, 20.034], [1.056, 4.262, 21.346], [5.318, 2.516, 21.498], [7.778, 0.849, 22.677], [0.387, 6.258, 21.328], [6.481, 0.629, 12.354], [7.433, 2.418, 14.598], [7.92, 2.262, 16.66], [2.604, 4.265, 22.648], [3.405, 9.567, 23.234], [8.938, 3.714, 20.908], [1.62, 2.305, 15.627], [-0.014, 2.46, 21.605], [2.952, 9.756, 16.405], [6.024, 7.998, 22.33], [6.873, 5.837, 23.026], [3.81, 4.169, 21.003], [6.339, 4.235, 21.122], [2.294, 2.583, 12.888], [8.738, 9.37, 22.639], [1.15, 8.207, 21.876], [3.589, 7.593, 19.09], [0.047, 2.436, 19.329], [5.658, 9.863, 17.978], [2.946, 4.679, 19.128], [7.999, 7.471, 22.2], [7.179, 0.541, 17.306], [9.147, 2.519, 23.158], [4.536, 8.514, 17.02], [1.473, 2.595, 23.211], [1.575, 6.021, 23.09], [1.128, 0.603, 21.67], [6.007, 3.261, 16.442], [9.227, 4.013, 18.961], [2.374, 8.014, 15.325], [7.396, 8.719, 18.245], [10.236, 9.699, 21.077], [3.878, 7.639, 21.127], [1.263, 0.102, 17.143], [6.08, 4.735, 18.105], [6.162, -0.094, 23.416], [3.643, 2.776, 16.517], [9.547, 7.71, 17.106], [4.457, 3.493, 18.314], [4.2, 0.712, 17.192], [8.617, 7.175, 18.948], [8.459, 2.132, 12.636], [0.147, 9.067, 14.502], [7.91, 4.163, 22.524], [3.17, 6.103, 17.691], [6.441, 0.788, 21.112], [5.874, 5.923, 16.567], [2.092, 3.292, 17.902], [6.672, 2.602, 23.007], [9.303, 5.895, 22.536], [3.828, 0.79, 21.163], [4.029, 5.877, 23.048], [8.794, 9.651, 17.087], [2.704, 0.986, 22.809], [9.655, 3.464, 16.956], [5.83, 8.424, 11.982], [0.942, 0.923, 13.843], [9.457, 6.708, 15.897], [8.181, 6.346, 15.163], [8.548, 8.101, 13.069], [10.113, 5.75, 19.426], [6.685, 5.886, 15.19], [4.0, 6.425, 15.625], [7.707, 7.365, 14.103], [4.089, 1.134, 12.987], [9.506, 0.979, 16.459], [7.955, 5.51, 18.162], [6.113, 7.179, 14.137], [0.992, 9.625, 18.31], [4.472, 10.339, 11.08], [1.115, 4.194, 14.491], [9.311, 0.278, 13.248], [8.153, 9.348, 15.243]]}, "run_times": ["melt and quench of 2 cells with the learned potential PET-MAD, 64 runs (162 atoms): 2,547 to 5,842 s each on 4 vCPUs (AMD EPYC, Intel Xeon).", "r²SCAN relaxation, 128 runs (162 atoms): 96 to 943 s each on 16 vCPUs (AMD EPYC, Intel Xeon).", "HSE06 single point, 4 runs (162 atoms): 410 to 901 s each on 16 vCPUs (AMD EPYC, Intel Xeon)."]}